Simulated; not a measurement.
{"formula": "LaRh2SnAs", "space_group": "P4/nmm", "property": "orbital make-up of the electronic states", "method": {"name": "r²SCAN, with Löwdin's projections of the states", "program": "our DFT code", "known_error": "In our tests on 61 crystals, our DFT code and VASP agreed within 0.05 eV on a centre and 1 point on a share nine times in ten, but another choice of orbitals often changes a share by 10 to 60% of itself, and typically moves a centre by 0.1 eV, or by 0.3 for an early metal's d and 0.7 for a metal's p."}, "notes": ["Our DFT code projects the states on free atoms' orbitals, made orthogonal by Löwdin's method, and our own script averages over energy, so counts and shares are approximate.", "A shell's centre is the mean energy of the middle 80% of its filled states, over all its element's atoms, and its marks are the means around their 10% and 90% points. Its count includes its share of the bonds, so a formally empty shell has one too.", "Energies are from the Fermi level, and states are counted down to −12 eV, or −17 for La 5d, Sn 5s, Sn 5p, As 4s and As 4p. A shell may have gaps between its marks, so its centre is a mean and needn't be a level. Weight in a distant band can pull a mark far out, and the centre too.", "Densities of states are of both spins, and are converged to about 5%, except beside narrow peaks and in dips. Those at the Fermi level are averaged over about 0.1 eV, so beside a steep edge they take in its tail.", "The rest of the states lies in shells that aren't named, such as most elements' outer s, or in no orbital, as between the atoms. Most metals' empty p shells aren't projected on, so their neighbours' counts and shares take in part of that weight.", "The d shell of La is wide enough to take in part of the neighbours' states, so its weight in the filled states and at the Fermi level can be too high.", "The f shell of La is empty in the free atom, so its count is mixed in from other states, and its weight in the filled states and at the Fermi level depends much on the projection.", "These states are calculated without spin–orbit coupling, which would split Sn 5p."], "structure": {"origin_choice": 2, "cell": {"a": 4.508, "c": 10.052}, "sites": [["La", "2c", 0.25, 0.25, 0.27], ["Rh", "2a", 0.75, 0.25, 0], ["Rh", "2c", 0.25, 0.25, 0.6002], ["Sn", "2c", 0.25, 0.25, 0.8647], ["As", "2b", 0.75, 0.25, 0.5]], "relaxed_in": "r²SCAN", "starting_structure": "a calculated one from the Open Quantum Materials Database"}, "values": {"filled_shells": {"La 5d": {"electrons_per_atom": 2.1, "centre_eV": -2.63, "lower_mark_eV": null, "upper_mark_eV": -0.4}, "La 4f": {"electrons_per_atom": 0.2, "centre_eV": -1.81, "lower_mark_eV": -5.0, "upper_mark_eV": -0.3}, "Rh 4d": {"electrons_per_atom": 8.4, "centre_eV": -2.62, "lower_mark_eV": -4.7, "upper_mark_eV": -1.2}, "Sn 5s": {"electrons_per_atom": 1.3, "centre_eV": -7.91, "lower_mark_eV": -8.7, "upper_mark_eV": -4.2}, "Sn 5p": {"electrons_per_atom": 2.6, "centre_eV": -2.96, "lower_mark_eV": -4.5, "upper_mark_eV": -0.7}, "As 4s": {"electrons_per_atom": 1.5, "centre_eV": -11.74, "lower_mark_eV": -12.7, "upper_mark_eV": -7.5}, "As 4p": {"electrons_per_atom": 3.4, "centre_eV": -3.96, "lower_mark_eV": -6.0, "upper_mark_eV": -0.9}}, "states_at_the_fermi_level_per_eV_per_atom": 0.42, "mean_states_per_eV_per_atom_in_ranges_from_the_fermi_level": {"−1.5 to 0 eV": 0.62, "−0.3 to 0 eV": 0.41, "0 to 0.3 eV": 0.49, "0 to 1.5 eV": 0.47}, "shares_at_the_fermi_level_percent": {"Rh 4d": 37, "La 5d": 25, "Sn 5p": 16, "As 4p": 11, "La 4f": 3, "As 4s": 2, "Sn 5s": 1, "the rest": 5}, "states_at_the_fermi_level_per_eV_per_atom_of_its_element": {"La 5d": 0.52, "La 4f": 0.063, "Rh 4d": 0.38, "Sn 5s": 0.023, "Sn 5p": 0.34, "As 4s": 0.036, "As 4p": 0.22}}, "ground_state": {"method": "r²SCAN", "program": "our DFT code", "energy_above_hull_meV_per_atom": 36, "magnetic_order": "none"}, "notes_on_the_results": {"notes": ["Part of La 5d lies far down, among the s bands, which pull its lower mark down to −7.9 eV, so that isn't given as a value.", "Within 1.5 eV of the Fermi level the density of states, per eV and atom and averaged over about 0.1 eV, is highest (0.95) at −1.00 eV. Within 1.5 eV of the Fermi level it is lowest (0.28) at +1.15 eV."]}, "run_times": {"this_property": ["Our DFT code, r²SCAN single point with density of states (10 atoms, 256 k-points, 1,575-point k-mesh for the density of states): 19 s on 16 vCPUs (AMD EPYC)."]}}